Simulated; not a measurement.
{"formula": "BiOF", "space_group": "P4/nmm", "property": "point defect", "of": {"defect": "F vacancy"}, "method": {"name": "r²SCAN supercell at one k-point, searched from several starting structures in PBEsol, corrected for its size, and set against HSE06's band edges", "program": "VASP 6.6.1, with our DFT code for the band edges and the permittivity, and pydefect 0.10.1 for the correction", "known_error": "Seven anion vacancies' levels were 0.6 eV from measured ones on average; formation energies were 0.5 eV off for Schottky and Frenkel pairs, nearly all in halides, and a like calculation of neutral oxygen vacancies was 0.8 eV off."}, "notes": ["The band edges are HSE06's, by our DFT code, 4.5 eV apart. Aligned by the mean electrostatic potential, HSE06's valence-band top lies 0.56 eV below r²SCAN's, and its conduction-band bottom 0.25 eV above r²SCAN's, whose gap is 3.70 eV with the supercell's settings. These values leave out spin–orbit coupling, which narrows the ground state's gap by 0.47 eV. Unless it is said below, a deep level stays put while those edges move, so its depth changes by that edge's shift.", "The remaining notes are on the crystal's structure and ground state.", "With spin–orbit coupling a gap in r²SCAN is usually too narrow, so it needn't be nearer the real one than the gap without."], "caution": "Some of these results are doubtful; see the notes after them.", "values": {"stable_charges": null, "transition_levels": null, "formation_energy_with_fermi_level_at_valence_band_top_eV": null, "formation_energy_with_fermi_level_in_mid_gap_eV": null}, "structure": {"origin_choice": 2, "cell": {"a": 3.741, "c": 6.217}, "sites": [["Bi", "2c", 0.25, 0.25, 0.2077], ["O", "2a", 0.75, 0.25, 0], ["F", "2c", 0.25, 0.25, 0.6531]], "relaxed_in": "r²SCAN", "starting_structure": "a measured one from the Crystallography Open Database"}, "ground_state": {"method": "r²SCAN", "program": "our DFT code", "energy_above_hull_meV_per_atom": 0, "magnetic_order": "none"}, "notes_on_the_results": {"notes": ["Charges from +1 to −3 were calculated, in a supercell of 48 atoms whose images lie 9.7 Å apart. There, at one mean-value k-point, away from Γ, VASP relaxed eleven defect structures with PBEsol, and then, with r²SCAN, the best at each charge that the defect held. A relaxation stops, often at its first step in the second functional, once it is predicted to gain under 4 meV more in the first or 8 meV in the second, and that gain is counted. One that runs out of steps may have up to 50 meV left. The size correction (after Kumagai and Oba) uses a static permittivity taken as 18 to over 200 by axis. In our DFT code's perturbation theory with r²SCAN a polar vibration is too near zero in frequency to fix the permittivity, and that vibration is taken as real and very soft.", "The defect's levels aren't settled, since the perfect crystal itself gains by the distortion that the defect sets off.", "What follows is what came out all the same, and none of it is settled. Started from the distortion around one of the defect's states, the perfect supercell falls by 0.24 eV in PBEsol, and each state's energy may hold a gain of that kind. As the Fermi level rises through the gap, the defect's charge goes from +1 to −3. (+1/−3) lies 3.70 eV above the valence-band top and 0.81 eV below the conduction-band bottom. It takes more than one electron at once (negative U), and there the charge 0 lies 0.10 eV higher, −1 lies 0.00 eV higher and −2 lies 0.24 eV higher.", "At a charge of +1, its 5 nearest Bi (at first 2.78 Å away) move about 0.1 Å outwards, its 4 nearest O (at first 2.85 Å away) move about 0.05 Å inwards, and its 4 nearest F (at first 3.26 Å away) move by under 0.05 Å on average. At a charge of −3, its 5 nearest Bi (at first 2.78 Å away) move by up to 0.9 Å inwards, its 4 nearest O (at first 2.85 Å away) move by up to 0.2 Å outwards, and its 4 nearest F (at first 3.26 Å away) move by 0.1 to 0.3 Å inwards.", "At a charge of −1 it can rearrange, but the best such structure that was found misses being stable by 0.00 eV where it comes nearest: its 5 nearest Bi (at first 2.78 Å away) move by up to 0.1 Å outwards and 0.5 Å inwards, its 4 nearest O (at first 2.85 Å away) move about 0.05 Å outwards, and its 4 nearest F (at first 3.26 Å away) move by up to 0.1 Å outwards and 0.3 Å inwards.", "Formation energy, not settled: −0.21 eV with the Fermi level in mid-gap (−2.47 eV at the valence-band top and −1.21 eV at the conduction-band bottom), under the conditions of growth that favour the defect most, with a chemical potential, counted from the element at 0 K, of −3.69 eV for F, in equilibrium with elemental Bi and solid Bi₂O₃ from the Materials Project. Under the conditions that favour it least, it costs 0.71 eV more. Where the energy is below zero, the defect would form until it had moved the Fermi level.", "At a charge of −3 the defect can capture a hole from the valence-band top, which frees 3.46 eV. Its luminescence isn't settled, since its levels aren't, so these numbers are only for information. The atoms then move, by 3.9 amu^½ Å in mass-weighted distance, and give 1.06 eV to phonons, so the emission peaks at 2.40 eV. Of that relaxation, 0.45 eV is the correction for the cell's size, mostly for the ions' polarisation beyond it. The motion and its forces are only those within the cell. By the forces that set off that motion, the phonons' mean energy is 34 meV, and so the Huang–Rhys factor is 31. That makes the band 0.45 eV wide at half its height in the cold, and 0.59 eV at 300 K. The two states' parabolas cross 1.4 eV up, which is the classical barrier to capture without light. Any error in HSE06's gap passes into these energies. This capture is at the level (−2/−3), 3.46 eV above the valence-band top and 1.05 eV below the conduction-band bottom. That isn't among the levels above, since the state at a charge of −2 misses being stable by 0.24 eV where it comes nearest. In that state, with one unpaired electron and 41% of the atoms' spin on one Bi, its 5 nearest Bi (at first 2.78 Å away) move by up to 0.8 Å inwards, its 4 nearest O (at first 2.85 Å away) move about 0.05 Å outwards, and its 4 nearest F (at first 3.26 Å away) move by up to 0.3 Å inwards.", "At a charge of −3 the defect has more electrons than its kind usually holds. The extra electrons may be trapped on the host's atoms beside it, and no run shows whether they would be lower if trapped far away. Not every starting structure settled in the search for a distortion that traps an electron at a charge of +1, so a lower state at a charge of 0 may have been missed.", "These further numbers aren't settled. At a charge of 0 the search for a trapped electron found one that is bound by 0.87 eV, but without the electron that structure relaxes in PBEsol to 0.20 eV below the counted one at +1. The distortion that traps the electron costs 1.38 eV, so that its light would peak at 2.26 eV.", "Another form of this crystal is 2 meV per atom lower, so this one may be unstable to a distortion that this supercell can't hold.", "The remaining notes are on the crystal's structure and ground state.", "Without spin–orbit coupling, a wide gap in r²SCAN of an oxide of Bi is typically within about 10% of the measured edge of absorption."]}, "run_times": {"this_property": ["Our DFT code, r²SCAN single point, 2 runs (6 atoms): 4 s (100 k-points) and 9 s (392 k-points) on 4 vCPUs.", "Our DFT code, HSE06 single point with band energies (6 atoms, 75 k-points, bands at 2 k-points): 11 s on 16 vCPUs (AMD EPYC).", "Our DFT code, r²SCAN single point with band energies (6 atoms, 216 k-points, bands at 4 k-points): 7 s on 4 vCPUs (AMD EPYC).", "Our DFT code, r²SCAN DFPT Γ-point phonons, permittivity and Born charges with their ground state (6 atoms, 100 k-points, further k-points of its own for the field's response): 23 s on 4 vCPUs (AMD EPYC).", "Our DFT code, r²SCAN DFPT Γ-point phonons with their ground state (6 atoms, 384 k-points): 15 s on 16 vCPUs (AMD EPYC).", "pydefect, finite-size charge corrections, 17 runs: 2 to 3 s each on 4 vCPUs, summing to 41 s.", "Its runs, timed or not, include those on the perfect crystal, and any on an element, but not those behind its hull of competing phases."]}}